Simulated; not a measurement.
{"formula": "C8H14N2O2", "space_group": "P-1", "property": "relaxed structure and formation energy", "method": {"name": "r²SCAN+rVV10", "program": "dft", "known_error": "On molecular and organic crystals with hydrogen in our tests, none with a Hubbard U, it put 14 formation energies 0.1 eV per atom below their measured enthalpies, and made volumes 5% too small, on average. Its competing phases and elements may have used any of our builds. Put on one zero, their energies agreed within 0.13 meV per atom in nine of ten, but about one magnetic run in fifty ended in another state."}, "notes": ["DFT took every step of the relaxation. No distortion of lower symmetry was looked for, except any that an order of spins or orbitals brings, so the crystal may be unstable against one.", "The hull is built from a list of measured and predicted phases of these elements, in the same method. Most of those were relaxed by a learned potential and then loosely by DFT, which in a few left the potential's cell as it was.", "The formation energy leaves out zero-point energy, which matters with so much hydrogen.", "The cohesive energy is relative to free atoms, and not to free molecules.", "An organic compound can lie far above the hull and still keep, since its bonds change only over high barriers.", "The groups are judged by their atoms' distances, and leave out bonds to metals.", "A label such as C1 counts that element's sites, in the structure's order.", "The formation energy is relative to graphite, H₂ molecules, O₂ molecules and N₂ molecules.", "In a crystal of molecules, the gap in r²SCAN+rVV10 was typically 35 to 45% narrower than by G₀W₀ in our tests."], "structure": {"cell": {"a": 6.769, "b": 7.129, "c": 8.675, "alpha": 83.71, "beta": 84.57, "gamma": 83.69}, "sites": [["C", "2i", -0.0053, 0.007, 0.2294], ["C", "2i", 0.0785, 0.7076, 0.6217], ["C", "2i", 0.0798, 0.1355, 0.3305], ["C", "2i", 0.2084, 0.3001, 0.9677], ["C", "2i", 0.2727, 0.2135, 0.2534], ["C", "2i", 0.3061, 0.5215, 0.1384], ["C", "2i", 0.363, 0.5083, 0.2975], ["C", "2i", 0.4421, 0.0594, 0.2248], ["H", "2i", 0.0323, 0.6324, 0.5303], ["H", "2i", 0.0733, 0.91, 0.869], ["H", "2i", 0.0491, 0.3171, 0.9519], ["H", "2i", 0.1223, 0.0663, 0.7012], ["H", "2i", 0.1124, 0.6056, 0.7214], ["H", "2i", 0.1061, 0.8996, 0.1846], ["H", "2i", 0.129, 0.0505, 0.4352], ["H", "2i", 0.2169, 0.7681, 0.5775], ["H", "2i", 0.2858, 0.392, 0.8787], ["H", "2i", 0.266, 0.1533, 0.9558], ["H", "2i", 0.3999, 0.9601, 0.1496], ["H", "2i", 0.419, 0.6145, 0.3571], ["H", "2i", 0.4275, 0.8753, 0.8306], ["H", "2i", 0.4772, 0.9817, 0.336], ["O", "2i", 0.3099, 0.6594, 0.0397], ["O", "2i", 0.374, 0.2687, 0.5008], ["N", "2i", 0.2461, 0.3502, 0.1185], ["N", "2i", 0.3433, 0.3373, 0.3642]], "relaxed_in": "r²SCAN+rVV10", "before_relaxation": {"source": "a measured one from the Crystallography Open Database", "space_group": "P-1", "cell": {"a": 6.9, "b": 7.365, "c": 8.819, "alpha": 83.78, "beta": 86.06, "gamma": 84.78}, "sites": [["C", "2i", 0.0023, 0.0114, 0.2366], ["C", "2i", 0.0624, 0.7079, 0.6302], ["C", "2i", 0.0897, 0.1413, 0.3293], ["C", "2i", 0.2079, 0.3051, 0.9719], ["C", "2i", 0.2778, 0.2155, 0.2527], ["C", "2i", 0.3068, 0.5155, 0.1438], ["C", "2i", 0.3697, 0.4986, 0.2996], ["C", "2i", 0.4384, 0.0666, 0.2214], ["H", "2i", 0.0106, 0.6345, 0.5632], ["H", "2i", 0.0534, 0.9215, 0.8502], ["H", "2i", 0.0723, 0.2935, 0.9685], ["H", "2i", 0.096, 0.0493, 0.7022], ["H", "2i", 0.0983, 0.634, 0.7206], ["H", "2i", 0.1013, 0.9233, 0.2042], ["H", "2i", 0.124, 0.073, 0.4226], ["H", "2i", 0.1741, 0.7605, 0.5811], ["H", "2i", 0.246, 0.3995, 0.8966], ["H", "2i", 0.2788, 0.1925, 0.9523], ["H", "2i", 0.399, 0.9949, 0.1475], ["H", "2i", 0.4148, 0.5944, 0.3482], ["H", "2i", 0.446, 0.8785, 0.8163], ["H", "2i", 0.4625, 0.9905, 0.3133], ["O", "2i", 0.3062, 0.6506, 0.0504], ["O", "2i", 0.3928, 0.2622, 0.4945], ["N", "2i", 0.2484, 0.3506, 0.1219], ["N", "2i", 0.3545, 0.3325, 0.361]]}}, "values": {"formation_energy_eV_per_atom": -0.215, "energy_above_hull_meV_per_atom": 198, "cohesive_energy_eV_per_atom": 4.43, "band_gap_eV": 3.28, "gap_is_direct": false, "least_direct_gap_eV": 3.31, "density_g_per_cm3": 1.37, "volume_Å3_per_atom": 7.93, "magnetic_order": "none", "covalent_groups_of_non_metals_per_formula_unit": {"C8H14N2O2": 1}, "dimensions_of_bonding": 0, "is_polar": false, "nearest_neighbours_Å": {"C–H": 1.08, "C–O": 1.23, "O–N": 1.26, "C–N": 1.31}, "neighbours": {"C1, C2 and C8": "3 H at 1.09 Å and 1 C at 1.52 to 1.53 Å", "C3": "1 H at 1.09 Å and 3 C (1 at 1.52, 1 at 1.53 and 1 at 1.54 Å)", "C4": "3 H at 1.09 Å and 1 N at 1.45 Å", "C5": "2 N at 1.45 and 1.52 Å and 2 C at 1.52 and 1.54 Å", "C6": "1 O at 1.23 Å, 1 N at 1.36 Å and 1 C at 1.46 Å", "C7": "1 H at 1.08 Å, 1 N at 1.31 Å and 1 C at 1.46 Å (N–C–C 109°)", "H1, H2, H3, H4, H5, H6, H7, H8, H9, H10, H11, H12, H13 and H14": "1 C at 1.08 to 1.09 Å", "O1": "1 C at 1.23 Å", "O2": "1 N at 1.26 Å", "N1": "3 C (1 at 1.36 and 2 at 1.45 Å)", "N2": "1 O at 1.26 Å and 2 C at 1.31 and 1.52 Å"}, "lowest_mixture_of_other_formulas": [{"formula": "NH3·H2O", "space_group": "Pbca", "share_of_atoms": 0.538, "formation_energy_eV_per_atom": -0.675}, {"formula": "C", "share_of_atoms": 0.269}, {"formula": "CH4", "space_group": "I-43m", "share_of_atoms": 0.192, "formation_energy_eV_per_atom": -0.258, "structure_is_from": "the Materials Project"}], "energy_above_that_mixture_meV_per_atom": 198}, "measured": ["Measured at 293 K: a = 6.900 Å, b = 7.365 Å, c = 8.819 Å, α = 83.78°, β = 86.06° and γ = 84.78° (Thiverny et al., Organic & biomolecular chemistry, 2010; COD 7153258). The relaxed volume is 7.0% smaller. In the measured cell, the relaxed fractional coordinates put every atom but H within 0.15 Å of its measured place, and every H within 0.32 Å. A measured place of H is often rough, above all where it was found with X-rays, which hardly see H and put it too near the atom that it is bonded to."], "notes_on_the_results": {"notes": ["Its volume ends 7% smaller than in the measured structure from which it began. The calculation leaves out thermal and zero-point expansion.", "The strongest bonds, judged by their lengths, form separate C₈H₁₄O₂N₂ groups, and the shortest contact between those is H–H at 2.12 Å. Between atoms other than H it is C–O at 3.12 Å.", "Another structure of this formula, in space group Pbca, made of separate C₄H₇ON molecules, lies 66 meV per atom below the crystal. That structure has a formation energy of −0.281 eV per atom and 8.4 Å³ per atom, and is listed with 104 atoms in its primitive cell. On its own mesh of k-points, that structure's gap is 4.0 eV in r²SCAN+rVV10.", "No moments survive from a start with parallel spins.", "The band gap is indirect, from a point near k = (0.46, 0.08, 0.18) to a point near k = (0.33, 0.17, −0.28). The least direct gap lies at the zone-boundary point k = (0.5, 0, 0). Here k is in the reciprocal axes of the conventional cell."]}, "run_times": {"relaxation_and_ground_state": ["The learned potential PET-MAD, first guess at the structure, which DFT may not use (52 atoms): 43 s on 4 vCPUs (AMD EPYC).", "r²SCAN+rVV10 single point, 2 runs (52 atoms, 24 k-points, spin-polarised): 5 to 6 s each on 16 vCPUs (AMD EPYC).", "r²SCAN+rVV10 relaxation, 6 runs (52 atoms): from 8 s (24 k-points, 2 steps) to 39 s (24 k-points, 15 steps) on 16 vCPUs, summing to 2.1 min.", "r²SCAN+rVV10 single point with band energies, 3 runs (52 atoms, 24 k-points): from 4 s (bands at 15 k-points) to 25 s (bands at 115 k-points) on 16 vCPUs, summing to 47 s.", "Together these used 51 vCPU-minutes."]}}